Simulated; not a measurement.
{"material": "Al0.67Sc0.33N with Y on 8.33% of the cation sites, as a (0001) film at -2% biaxial strain", "series": ["Wurtzites with 4 Y on cation sites, in a cell of 48 formula units, as a film at -2% strain: the host changes", "Al0.67Sc0.33N with 4 X on cation sites, in a cell of 48 formula units, as a film at -2% strain: the element X changes", "Al0.67Sc0.33N with 4 Y on cation sites, in a cell of 48 formula units, as a film: the strain changes", "Al0.67Sc0.33N with n Y on cation sites, in a cell of 48 formula units, as a film at -2% strain: the number n changes"], "method": "Plane-wave PAW DFT in our DFT code, with static nuclei, in a neutral periodic cell of 48 formula units, Al28Sc16Y4N48. Structures were searched with the learned potential PET-MAD, which also proposed the steps, and relaxed on r²SCAN+rVV10's forces at the k-point (¼, ¼, ¼). Values in r²SCAN, PBEsol and LDA are each relaxed again in that functional, on its own lattice, and HSE06's are single points on the r²SCAN+rVV10 structures. Energies, gaps and charges are taken on four k-points that include Γ, after a search for lower electronic states, which also tries spin in the main method, and in the others if the gap is narrow. A gap is between the last filled and the first empty level there, a defect's included. The smooth cutoff is centred at 570 eV, or 510 eV in HSE06. The film is a bulk cell with no surfaces, whose plane is held at this strain from the same composition's stress-free wurtzite phase (positive is tensile). Its height is free. The cations are in one fixed quasi-random arrangement. Coordinations are Hoppe's effective ones, with their weighted bond lengths. The dopants' and vacancies' sites aren't searched again in the reversed state, so it can differ in energy. Uniform reversal is a climbing elastic band on which the columns of atoms along c are held in step. The atoms are otherwise free. A barrier is its top over the starting state. That top wasn't tested for a second unstable direction, so a lower way may lie beside it. The polarisation is half the charge that a reversal moves along c, by Berry phases. Those phases, and the images' and the reversed state's energies, are at (¼, ¼, ¼). The steepest slope is the field along c at which the band's own path would run downhill throughout. Nothing is relaxed in a field, so it only estimates the intrinsic coercive field. Real films switch by nuclei and moving walls, at lower fields. The free path holds no atoms, and its barrier depends on the cell's size. It was searched with PET-MAD, on which its way between the saddles rests. The other methods have only the saddle that is highest in the main one.", "known_errors": ["The checks against measurements give mean differences, for r²SCAN+rVV10 unless another method is named. Our marks were set beforehand. A value's is in brackets, and changes between compositions or stresses have to be within 50% of their size, with 80% going the right way.", "The polarisation, against the remanent one of AlScN, AlBN, AlYN, AlGdN, GaScN and ZnMgO films: 7% off on 15 values (mark 10%); the changes are 37% off; 6 of 6 go the right way. This met our marks.", "The steepest slope of a uniform reversal's energy against its polarisation, in stress-free cells, against alloy films' coercive fields: 4.0 times as large on 9 values (mark 50%). This missed our marks. In clamped AlScN it's 6 times. Films switch by nuclei and moving walls.", "That slope's relative changes, against those of coercive fields: the changes are 39% off; 12 of 14 go the right way. This met our marks.", "Barriers have no measured values. Other dopants weren't checked, nor the effects of vacancies.", "VASP's r²SCAN+rVV10 differs by 1% on 6 barriers (of 228 meV per formula unit on average).", "In undoped crystals, on 24 barriers (of 409 meV per formula unit on average), the differences from the RPA are 3% for r²SCAN+rVV10, 4% for r²SCAN, 8% for PBEsol, 4% for LDA and 2% for HSE06.", "The free path is searched twice, the second time harder, and the lower sound one is kept. ", "Our DFT code warns that the Berry phases' mesh is coarse, but 2×2×4 k-points changed 7 polarisations by 0.2% at most.", "Another quasi-random arrangement of the dopants changed 12 uniform barriers by 4% on average, and 19 meV per formula unit at most."], "starting_state": {"r²SCAN+rVV10": {"a_A": 3.26, "c_A": 5.149, "c_over_a": 1.579, "mean_u": 0.3886, "least_and_most_buckling_of_a_column_A": [0.34, 0.71], "volume_per_cation_site_A3": 23.69, "by_element": {"Al": {"coordination": 4.0, "bond_A": 1.902, "bader_charge_e": 2.49}, "Sc": {"coordination": 4.0, "bond_A": 2.071, "bader_charge_e": 1.87}, "Y": {"coordination": 4.0, "bond_A": 2.198, "bader_charge_e": 1.95}, "N": {"coordination": 3.7, "bond_A": 1.956, "bader_charge_e": -2.24}}, "mean_stress_in_the_plane_GPa": -5.4}, "gap_eV": {"r²SCAN+rVV10": 3.52, "HSE06": 4.39}}, "uniform_reversal": {"by the layered hexagonal structure": {"motion": "Each buckled layer flattens, and buckles the other way.", "barrier_meV_per_formula_unit": {"r²SCAN+rVV10": 349.7, "r²SCAN": 367.2, "PBEsol": 288.0, "LDA": 276.0, "HSE06": 354.6}, "polarisation_uC_per_cm2": {"r²SCAN+rVV10": 114.8, "r²SCAN": 115.2, "PBEsol": 113.2, "LDA": 113.8}, "steepest_slope_as_a_field_there_and_back_MV_per_cm": {"r²SCAN+rVV10": [50.7, 42.7], "r²SCAN": [36.8, 35.6], "PBEsol": [52.7, 49.0], "LDA": [56.1, 52.5]}, "reversed_state's_energy_meV_per_formula_unit": {"r²SCAN+rVV10": 6.3, "r²SCAN": 6.0, "PBEsol": 5.5, "LDA": 6.1}, "r²SCAN+rVV10": {"anions'_mean_travel_against_the_cations_A": 1.15, "effective_charge_of_an_anion_over_that_travel_e": -2.95, "images": {"charge_switched_uC_per_cm2": [0.0, 0.9, 3.5, 10.5, 28.4, 64.7, 114.6, 178.3, 213.6, 225.6, 228.1, 229.2, 229.6], "energy_meV_per_formula_unit": [0.0, 6.0, 29.5, 79.4, 167.1, 285.4, 349.4, 246.1, 105.4, 33.2, 16.5, 8.8, 6.3], "largest_force_left_eV_per_A": 0.08}}, "top": {"r²SCAN+rVV10": {"a_A": 3.26, "c_A": 4.555, "c_over_a": 1.397, "mean_u": 0.5002, "least_and_most_buckling_of_a_column_A": [-0.01, 0.01], "volume_per_cation_site_A3": 20.96, "by_element": {"Al": {"coordination": 3.5, "bond_A": 1.869, "bader_charge_e": 2.51}, "Sc": {"coordination": 4.3, "bond_A": 2.065, "bader_charge_e": 1.84}, "Y": {"coordination": 4.9, "bond_A": 2.214, "bader_charge_e": 1.92}, "N": {"coordination": 3.6, "bond_A": 1.944, "bader_charge_e": -2.24}}, "mean_stress_in_the_plane_GPa": -27.4}, "gap_eV": {"r²SCAN+rVV10": 1.4, "HSE06": 2.09}}}}, "lowest_free_path_found": {"search": "PET-MAD relaxed 10 paths, towards 1 reversed state. The one that was kept, by its r²SCAN+rVV10 top, began as the route by the layered hexagonal structure, taken by single columns. It has 21 high summits in PET-MAD, of which r²SCAN+rVV10 refined 1.", "barrier_meV_per_formula_unit": {"r²SCAN+rVV10": 73.7, "r²SCAN": 69.5, "PBEsol": 70.2, "LDA": 74.6, "HSE06": 67.4}, "r²SCAN+rVV10": {"barrier_eV_per_cell": 3.54, "barrier_over_the_lowest_uniform_one": 0.21, "columns_at_the_top": {"under a fifth of the way": 8, "on their way": 1, "over four fifths of the way": 15}}, "top": {"r²SCAN+rVV10": {"a_A": 3.26, "c_A": 5.234, "c_over_a": 1.605, "mean_u": 0.5382, "least_and_most_buckling_of_a_column_A": [-0.74, 0.72], "volume_per_cation_site_A3": 24.09, "by_element": {"Al": {"coordination": 3.9, "bond_A": 1.894, "bader_charge_e": 2.49}, "Sc": {"coordination": 3.9, "bond_A": 2.062, "bader_charge_e": 1.87}, "Y": {"coordination": 4.0, "bond_A": 2.2, "bader_charge_e": 1.97}, "N": {"coordination": 3.6, "bond_A": 1.948, "bader_charge_e": -2.24}}, "mean_stress_in_the_plane_GPa": -6.8}, "gap_eV": {"r²SCAN+rVV10": 3.25, "HSE06": 4.07}}}, "changes": {"from": "Al0.67Sc0.33N with Y on 8.33% of the cation sites, as a (0001) film at 0% biaxial strain", "the barrier to uniform reversal by the layered hexagonal structure, in meV per formula unit": {"r²SCAN+rVV10": 126.4, "r²SCAN": 132.8, "PBEsol": 108.7, "LDA": 102.5, "HSE06": 134.3, "methods_agree_on_the_sign": "yes"}, "the barrier on the lowest free path found, in meV per formula unit": {"r²SCAN+rVV10": 6.1, "r²SCAN": 4.1, "PBEsol": 8.6, "LDA": 11.0, "HSE06": 4.4, "methods_agree_on_the_sign": "yes"}, "the polarisation that reverses by the layered hexagonal structure, in μC/cm²": {"r²SCAN+rVV10": 13.3, "r²SCAN": 12.7, "PBEsol": 14.3, "LDA": 15.1, "methods_agree_on_the_sign": "yes"}}, "r²SCAN+rVV10_structure_at_the_top_by_the_layered_hexagonal_structure": {"cell_A": [[9.78, 0.0, 0.0], [0.0, 11.293, 0.0], [0.0, 0.0, 9.11]], "fractional_positions": {"Al": "0.0131 0.0126 0.9784; 0.1659 0.2480 0.9750; 0.0056 0.1571 0.2369; 0.0061 0.9995 0.4662; 0.1617 0.2428 0.4698; 0.0044 0.1508 0.7079; 0.1828 0.9265 0.2266; 0.9402 0.5012 0.4658; 0.0266 0.6689 0.7186; 0.1768 0.9209 0.7181; 0.3422 0.1697 0.2235; 0.4424 0.4096 0.2306; 0.5110 0.2514 0.4685; 0.2717 0.5062 0.9701; 0.5378 0.7543 0.9606; 0.5148 0.9206 0.2318; 0.5438 0.7556 0.4823; 0.5186 0.9204 0.7126; 0.8405 0.2406 0.9850; 0.6728 0.1581 0.2234; 0.6835 0.9998 0.4680; 0.8331 0.2446 0.4617; 0.6854 0.1548 0.7251; 0.8492 0.9242 0.2295; 0.6146 0.5125 0.4665; 0.8640 0.7544 0.4795; 0.7063 0.6706 0.7178; 0.8487 0.9216 0.7122", "Sc": "0.1062 0.3984 0.2223; 0.9355 0.5041 0.9776; 0.2177 0.7594 0.9649; 0.2011 0.7566 0.4791; 0.3416 0.0033 0.9759; 0.5137 0.2557 0.9788; 0.3503 0.0056 0.4684; 0.3479 0.1665 0.7223; 0.4422 0.4113 0.7131; 0.3903 0.6595 0.2260; 0.2814 0.5013 0.4697; 0.3818 0.6621 0.7165; 0.6787 0.9892 0.9767; 0.7603 0.3995 0.2263; 0.8841 0.7639 0.9625; 0.7106 0.6677 0.2268", "Y": "0.0905 0.4038 0.7207; 0.0505 0.6603 0.2255; 0.7562 0.4022 0.7185; 0.5918 0.5178 0.9778", "N": "0.0147 0.9990 0.2295; 0.1720 0.2316 0.2333; 0.9973 0.1606 0.4670; 0.0964 0.4016 0.4650; 0.0129 0.9945 0.7147; 0.1634 0.2282 0.7120; 0.0055 0.1698 0.9779; 0.1161 0.4059 0.9801; 0.9236 0.5022 0.2185; 0.2297 0.7717 0.2235; 0.0220 0.6550 0.4810; 0.1693 0.9280 0.4694; 0.9194 0.5292 0.7236; 0.1923 0.7587 0.7188; 0.0548 0.6543 0.9614; 0.1633 0.9266 0.9743; 0.3519 0.0080 0.2265; 0.5100 0.2528 0.2260; 0.3399 0.1830 0.4739; 0.4628 0.4093 0.4696; 0.3487 0.9897 0.7203; 0.5390 0.2525 0.7215; 0.3305 0.1763 0.9732; 0.4154 0.4074 0.9757; 0.2776 0.4984 0.2293; 0.5487 0.7672 0.2253; 0.3857 0.6647 0.4748; 0.5265 0.9150 0.4717; 0.2690 0.5085 0.7131; 0.5516 0.7656 0.7164; 0.3887 0.6495 0.9687; 0.5018 0.9046 0.9724; 0.6804 0.9982 0.2274; 0.8417 0.2343 0.2308; 0.6693 0.1616 0.4635; 0.7777 0.4094 0.4653; 0.6826 0.9973 0.7174; 0.8483 0.2306 0.7166; 0.6841 0.1592 0.9846; 0.7658 0.3924 0.9802; 0.5874 0.5146 0.2343; 0.8769 0.7689 0.2263; 0.7036 0.6639 0.4773; 0.8452 0.9179 0.4712; 0.5877 0.5340 0.7102; 0.8673 0.7621 0.7149; 0.7057 0.6816 0.9651; 0.8617 0.9315 0.9722"}}, "run_times": ["one route's r²SCAN+rVV10 relaxations and elastic bands in our DFT code, with starts and steps from PET-MAD (96 atoms): 2,132 s on 8 vCPUs (Intel Xeon).", "a search for paths with PET-MAD, and its r²SCAN+rVV10 saddles in our DFT code, 2 runs (96 atoms): 2,711 to 4,874 s each on 16 vCPUs (AMD EPYC, Intel Xeon).", "r²SCAN+rVV10 single points in our DFT code, with a search for lower electronic states and Bader charges (96 atoms): 494 s on 8 vCPUs (Intel Xeon).", "the phases, bands and saddle relaxed again in r²SCAN, in our DFT code, with steps from PET-MAD (96 atoms): 2,977 s on 8 vCPUs (Intel Xeon).", "r²SCAN single points in our DFT code, with a search for lower electronic states (96 atoms): 147 s on 8 vCPUs (AMD EPYC).", "the phases, bands and saddle relaxed again in PBEsol, in our DFT code, with steps from PET-MAD (96 atoms): 864 s on 8 vCPUs (AMD EPYC).", "PBEsol single points in our DFT code, with a search for lower electronic states (96 atoms): 43 s on 8 vCPUs (Intel Xeon).", "the phases, bands and saddle relaxed again in LDA, in our DFT code, with steps from PET-MAD (96 atoms): 781 s on 8 vCPUs (Intel Xeon).", "LDA single points in our DFT code, with a search for lower electronic states (96 atoms): 51 s on 8 vCPUs (AMD EPYC).", "HSE06 single points in our DFT code, with a search for lower electronic states (96 atoms): 37 s on one H100.", "r²SCAN+rVV10 single points in our DFT code, with a search for lower electronic states and Berry phases (96 atoms): 799 s on 8 vCPUs (Intel Xeon).", "r²SCAN single points in our DFT code, with a search for lower electronic states and Berry phases (96 atoms): 516 s on 8 vCPUs (AMD EPYC).", "PBEsol single points in our DFT code, with a search for lower electronic states and Berry phases (96 atoms): 95 s on 8 vCPUs (AMD EPYC).", "LDA single points in our DFT code, with a search for lower electronic states and Berry phases (96 atoms): 117 s on 8 vCPUs (AMD EPYC)."]}